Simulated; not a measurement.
{"formula": "Na2DyHoS4", "space_group": "P2/m", "property": "band gap", "method": {"name": "HSE06, without phonons or spin–orbit coupling", "program": "our DFT code", "known_error": "In our tests on six semiconductors with 4f electrons in the core, HSE06's gap was narrower than the measured one, mostly an edge of absorption, by 0.35 eV on average and by up to 0.6."}, "notes": ["Real 4f levels can lie within the gap, and absorb light below it.", "Coordinates of k are in the reciprocal axes of the conventional cell.", "The remaining notes are on the crystal's structure and ground state.", "Dy and Ho are calculated as trivalent, with their 4f electrons held in the core, so those moments and levels are left out. Their PAW files are pslibrary's, regenerated with an added f projector that was set by agreement with VASP."], "structure": {"cell": {"a": 6.858, "b": 3.959, "c": 6.999, "beta": 109.06}, "sites": [["Na", "1a", 0, 0, 0], ["Na", "1e", 0.5, 0.5, 0], ["Dy", "1f", 0, 0.5, 0.5], ["Ho", "1g", 0.5, 0, 0.5], ["S", "2m", 0.2437, 0, 0.7279], ["S", "2n", 0.2586, 0.5, 0.2726]], "relaxed_in": "r²SCAN", "starting_structure": "a calculated one from the Alexandria database"}, "values": {"band_gap_eV": 3.21, "gap_type": "direct", "valence_top_at": "Γ", "conduction_bottom_at": "Γ", "least_direct_gap_eV": 3.21}, "ground_state": {"method": "r²SCAN", "program": "our DFT code", "energy_above_hull_meV_per_atom": 0, "band_gap_eV": 2.67, "magnetic_order_without_4f_moments": "none"}, "notes_on_the_results": {"notes": ["The conduction bands are as low at the zone-boundary point k = (0.5, 0.5, −0.5), to within 0.01 eV."]}, "run_times": {"this_property": ["Our DFT code, HSE06 single point with band energies (8 atoms, 54 k-points, bands at 5 k-points): 67 s on 16 vCPUs (Intel Xeon)."]}}